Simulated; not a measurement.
{"formula": "Sr2InTaO6", "space_group": "I4/m", "property": "point defect", "of": {"defect": "Ti on Ta's site"}, "method": {"name": "r²SCAN supercell at one k-point, searched from several starting structures in PBEsol, corrected for its size, and set against HSE06's band edges", "program": "VASP 6.6.1, with our DFT code for the band edges and the permittivity, and pydefect 0.10.1 for the correction", "known_error": "Twenty-four acceptors' levels were 0.26 eV from measured ones on average, and mostly too deep, and localised holes were up to 0.8 eV too deep; formation energies were 0.5 eV off for Schottky and Frenkel pairs, nearly all in halides, and a like calculation of neutral oxygen vacancies was 0.8 eV off."}, "notes": ["Charges from +3 to −2 were calculated, in a supercell of 60 atoms whose images lie 9.9 Å apart. There, at one mean-value k-point, away from Γ, VASP relaxed 18 defect structures with PBEsol, and then, with r²SCAN, the best at each charge that the defect held. A relaxation stops, often at its first step in the second functional, once it is predicted to gain under 4 meV more in the first or 8 meV in the second, and that gain is counted. One that runs out of steps may have up to 50 meV left. The size correction (after Kumagai and Oba) uses a static permittivity of 20 to 28 by axis.", "Where Ti has a partly filled d or f shell, its levels are less sure, since r²SCAN misplaces such a shell.", "The remaining notes are on the crystal's structure and ground state.", "A real form can lie above another if it is made at high pressure or temperature. DFT can also misrank two forms, as r²SCAN puts rutile above anatase, and hcp Co above bcc.", "In a wide-gap oxide of Ti, V, Nb, Ta, Mo or W, the gap in r²SCAN is typically 0 to 15% below the measured edge of absorption, by our tests."], "caution": "Some of these results are doubtful; see the notes after them.", "structure": {"cell": {"a": 5.707, "c": 8.248}, "sites": [["Sr", "4d", 0, 0.5, 0.25], ["In", "2a", 0, 0, 0], ["Ta", "2b", 0, 0, 0.5], ["O", "4e", 0, 0, 0.2596], ["O", "8h", 0.2063, 0.3144, 0]], "relaxed_in": "r²SCAN", "starting_structure": "a calculated one from the Materials Project"}, "values": {"host_band_gap_eV": 5.9, "stable_charges": [1, 0, -1, -2], "further_charges_may_be_stable": true, "transition_levels": [{"charges": "+1/0", "above_valence_band_eV": null, "below_conduction_band_eV": null}, {"charges": "0/-1", "above_valence_band_eV": 1.19, "below_conduction_band_eV": 4.71, "kind": "hole localised at the defect"}, {"charges": "-1/-2", "above_valence_band_eV": 5.42, "below_conduction_band_eV": 0.48}], "formation_energy_with_fermi_level_at_valence_band_top_eV": {"+1": 0.49, "0": 1.47, "-1": 2.66, "-2": 8.07}, "formation_energy_with_fermi_level_in_mid_gap_eV": -0.29, "growth_for_these_energies": {"favours_the_defect": "most", "chemical_potentials_from_elements_at_0_K_eV": {"Ti": -8.89, "Ta": -9.82}, "in_equilibrium_with": ["O₂ gas at 1000 K and 1 bar", "solid SrIn₂O₄ from the Materials Project", "solid Sr₃Ti₂O₇ from the Materials Project"]}, "unpaired_electrons": {"+1": 0, "0": 1, "-1": 0, "-2": 1}, "capture_of_a_carrier": {"charge_before": 0, "captures": "electron", "zero_phonon_line_eV": 4.71, "relaxation_energy_eV": 1.04, "mean_phonon_energy_meV": 54, "huang_rhys_factor": 19.3, "classical_barrier_to_nonradiative_capture_eV": 3.22, "emission_peak_if_radiative_eV": 3.67, "emission_width_at_300_K_eV": 0.63}}, "ground_state": {"method": "r²SCAN", "program": "our DFT code", "energy_above_hull_meV_per_atom": 7, "magnetic_order": "none"}, "notes_on_the_results": {"notes": ["The perfect crystal gains by a distortion that a defect or a carrier set off in another calculation, so it is probably unstable at 0 K, and these numbers are for the undistorted form.", "Aligned by the mean electrostatic potential, HSE06's valence-band top lies 0.75 eV below r²SCAN's, and its conduction-band bottom 0.31 eV above r²SCAN's, whose gap is 4.84 eV with the supercell's settings. These values leave out spin–orbit coupling, which narrows the ground state's gap by 0.04 eV. Unless it is said below, a deep level stays put while those edges move, so its depth changes by that edge's shift.", "The level (+1/0) isn't settled, since if the localised hole comes out too deep, it comes out too near the valence band. The crossing (+1/−1) doesn't depend on that, and lies 1.08 eV above the valence-band top. At the level (0/−1) the hole is localised on a single O (one with 1 In, 4 Sr and 1 Ti neighbours). Its energy is taken from the orbital that it empties, in the distorted cell with that orbital filled, since r²SCAN would spread it out, and moves with the valence-band top from r²SCAN to HSE06.", "At a charge of −1, it has 6 O at 1.97 Å, where Ta had 6 O at 1.98 Å. At a charge of −2, with one unpaired electron and 92% of the atoms' spin on one Ti, it has 6 O at 2.02 to 2.07 Å, where Ta had 6 O at 1.98 Å. At a charge of +1, it has 6 O at 1.83 to 2.10 Å, where Ta had 6 O at 1.98 Å, and lies 0.3 Å off the site, and one O atom has moved 0.9 Å off its site, and two O have formed a bond of 1.52 Å. At a charge of +2, with one unpaired electron and 70% of the atoms' spin on two O, it has 6 O at 1.80 to 2.18 Å, where Ta had 6 O at 1.98 Å, and lies 0.4 Å off the site, and one O atom has moved 1.1 Å off its site, and two O have formed a bond of 1.45 Å. At a charge of 0 the defect has the localised hole. 65% of its orbital is on one O, with 17% on another O nearby. The first O's bond to Ti, of 1.97 Å, lengthens by 0.14 Å, its bond to In, of 2.14 Å, lengthens by 0.05 Å, and its 4 bonds to Sr, of 2.54 to 3.07 Å, change by between −0.03 and +0.12 Å.", "At a charge of 0 the defect can capture an electron from the conduction-band bottom, which frees 4.71 eV. The atoms then move, by 2.5 amu^½ Å in mass-weighted distance, and give 1.04 eV to phonons, so the emission peaks at 3.67 eV. Of that relaxation, 0.40 eV is the correction for the cell's size, mostly for the ions' polarisation beyond it. The motion and its forces are only those within the cell. By the forces that set off that motion, the phonons' mean energy is 54 meV, and so the Huang–Rhys factor is 19. That makes the band 0.56 eV wide at half its height in the cold, and 0.63 eV at 300 K. The two states' parabolas cross 3.2 eV up, which is the classical barrier to capture without light. Any error in HSE06's gap passes into these energies. Stiff modes rule the phonons' mean energy, so the Huang–Rhys factor is a lower bound. The electron is taken from its band's edge, though by this method it first traps itself in this crystal, by 0.48 eV, which would lower the zero-phonon line by as much. In our tests in GaN, this method's emission peaks were 0.15 to 0.9 eV too low.", "At a charge of +2 the last hole lies on the host, is repelled by the defect, and is bound by less than the valence-band top moves from r²SCAN to HSE06, so that charge isn't counted. By this method a hole also traps itself in the perfect crystal, by 0.67 eV, so no more than the rest of its depth binds it to the defect. Whether a charge more positive than +1 is stable isn't known, since that turns on an energy that this method can't give.", "These numbers aren't settled, and are only for information. With the Fermi level at the valence-band top, the formation energy came out at −0.16 eV at a charge of +2. Counted from the valence-band top, the runs put the level (+2/+1) at 0.65 eV and the level (+1/0) at 0.98 eV.", "O₂ is taken as no richer than at 1000 K and 1 bar, and all else is at 0 K. With the Fermi level less than 3.24 eV below the conduction-band bottom its energy is below zero, so it would form until it had pushed the Fermi level back.", "By this method, the last electron at a charge of −2 is bound hardly more deeply, if at all, than one that traps itself in the perfect crystal, which gains 0.48 eV with its self-interaction avoided. So it may belong or pass to the host, and that charge may not be stable. The charge 0 is stable by only 0.10 eV, which is within this method's error, so it may not be stable at all. This Ti has no valence electron left to give once the defect's charge is −1, so at +1 the further holes are on the host's atoms. Only the nearest neighbours are listed, so longer bonds may be left out. In such a compound of Ta, HSE06's gap may be too wide as well as too narrow, and the levels' depths err with it. The edges' error also passes into the formation energies of charged states, and of those with a shallow or localised carrier.", "The remaining notes are on the crystal's structure and ground state.", "The crystal lies 7 meV per atom above another structure of this formula, a measured one (COD 1544359) in space group P2_1/c."]}, "run_times": {"this_property": ["Our DFT code, HSE06 single point with band energies (10 atoms, 4×4×4 k-mesh, bands at 3 k-points): 43 s on 16 vCPUs (AMD EPYC).", "Our DFT code, r²SCAN single point with band energies (10 atoms, 5×5×5 k-mesh, bands at 4 k-points): 7 s on 4 vCPUs (AMD EPYC).", "Our DFT code, r²SCAN DFPT Γ-point phonons, permittivity and Born charges with their ground state (10 atoms, 4×4×4 k-mesh, further k-points of its own for the field's response): 16 s on 16 vCPUs (AMD EPYC).", "pydefect, finite-size charge corrections, 29 runs: 2 to 3 s each on 4 vCPUs, summing to 78 s.", "Its runs, timed or not, include those on the perfect crystal, and any on an element, but not those behind its hull of competing phases."]}}